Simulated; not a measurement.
{"formula": "C14H18Br4GeN2", "space_group": "C2/m", "property": "electric field gradients and quadrupole couplings", "method": {"name": "r²SCAN+rVV10", "program": "dft", "known_error": "In our tests on 74 crystals, 83 quadrupole couplings of various elements lay typically 10% from the measured ones, and within 25% four times in five, though small ones can be far off."}, "notes": ["The gradients are for atoms at rest. Vzz is the tensor's principal value of largest size. A coupling is the size of eQVzz/h, for the isotope's tabulated quadrupole moment Q (Stone, IAEA, INDC(NDS)-0833, 2021). A site's number counts its element's sites in the structure's order.", "Our tests had no ²H, and no ¹⁴N in a molecule. Where water or a CH₃, NH₃ or NH₄ group turns, a measured coupling is an average, and can be far smaller.", "The remaining notes are on the crystal's structure and ground state.", "In a crystal of molecules, the gap in r²SCAN+rVV10 was typically 35 to 45% narrower than by G₀W₀ in our tests."], "caution": "Some of these results are doubtful; see the notes after them.", "structure": {"cell": {"a": 16.232, "b": 7.216, "c": 8.077, "beta": 113.18}, "sites": [["N", "4i", 0.1296, 0, 0.9988], ["H", "4i", 0.0792, 0, 0.7211], ["H", "4i", 0.1656, 0, 0.5466], ["H", "4i", 0.1885, 0, 0.276], ["H", "4i", 0.344, 0, 0.4501], ["H", "4i", 0.3658, 0, 0.9975], ["H", "8j", 0.0915, 0.3787, 0.6475], ["H", "8j", 0.2311, 0.3784, 0.3559], ["Ge", "2a", 0, 0, 0], ["C", "4i", 0.1399, 0, 0.8425], ["C", "4i", 0.2014, 0, 0.1544], ["C", "4i", 0.224, 0, 0.8353], ["C", "4i", 0.2315, 0, 0.6568], ["C", "4i", 0.2883, 0, 0.1612], ["C", "4i", 0.2989, 0, 0.9979], ["C", "4i", 0.3661, 0, 0.3391], ["Br", "8j", 0.0454, 0.2426, 0.2315]], "relaxed_in": "r²SCAN+rVV10", "starting_structure": "a measured one from the Crystallography Open Database"}, "values": {"sites": {"N": {"Vzz_1e21_V_per_m2": -3.08, "asymmetry": 0.17, "isotope": "14N", "quadrupole_coupling_size_MHz": 1.52, "highest_NQR_line_MHz": 1.21}, "H1": {"Vzz_1e21_V_per_m2": 2.77, "asymmetry": 0.1, "isotope": "2H", "quadrupole_coupling_size_MHz": 0.192, "highest_NQR_line_MHz": 0.148}, "H2": {"Vzz_1e21_V_per_m2": 2.74, "asymmetry": 0.07, "isotope": "2H", "quadrupole_coupling_size_MHz": 0.189, "highest_NQR_line_MHz": 0.145}, "H3": {"Vzz_1e21_V_per_m2": 2.8, "asymmetry": 0.1, "isotope": "2H", "quadrupole_coupling_size_MHz": 0.193, "highest_NQR_line_MHz": 0.15}, "H4": {"Vzz_1e21_V_per_m2": 2.82, "asymmetry": 0.05, "isotope": "2H", "quadrupole_coupling_size_MHz": 0.195, "highest_NQR_line_MHz": 0.149}, "H5": {"Vzz_1e21_V_per_m2": 2.72, "asymmetry": 0.05, "isotope": "2H", "quadrupole_coupling_size_MHz": 0.188, "highest_NQR_line_MHz": 0.143}, "H6": {"Vzz_1e21_V_per_m2": 2.76, "asymmetry": 0.04, "isotope": "2H", "quadrupole_coupling_size_MHz": 0.191, "highest_NQR_line_MHz": 0.145}, "H7": {"Vzz_1e21_V_per_m2": 2.75, "asymmetry": 0.04, "isotope": "2H", "quadrupole_coupling_size_MHz": 0.19, "highest_NQR_line_MHz": 0.144}, "Ge": {"Vzz_1e21_V_per_m2": 2.23, "asymmetry": 0.35, "isotope": "73Ge", "quadrupole_coupling_size_MHz": 10.6, "highest_NQR_line_MHz": 1.75}, "C1": {"Vzz_1e21_V_per_m2": -2.75, "asymmetry": 0.82}, "C2": {"Vzz_1e21_V_per_m2": -2.7, "asymmetry": 0.82}, "C3": {"Vzz_1e21_V_per_m2": 3.1, "asymmetry": 0.16}, "C4": {"Vzz_1e21_V_per_m2": 1.01, "asymmetry": 0.5}, "C5": {"Vzz_1e21_V_per_m2": 3.15, "asymmetry": 0.14}, "C6": {"Vzz_1e21_V_per_m2": 3.73, "asymmetry": 0.02}, "C7": {"Vzz_1e21_V_per_m2": 1.04, "asymmetry": 0.11}, "Br": {"Vzz_1e21_V_per_m2": 45.9, "asymmetry": 0.1, "Vzz_axis": "towards a neighbouring Ge", "isotope": "79Br", "quadrupole_coupling_size_MHz": 343, "highest_NQR_line_MHz": 172}}}, "ground_state": {"method": "r²SCAN+rVV10", "program": "dft", "energy_above_hull_meV_per_atom": 139, "magnetic_order": "none"}, "notes_on_the_results": {"notes": ["Among the atoms of Br, Vzz lies along 2 different directions.", "By Löwdin's projections, Br's p orbital along the axis of Vzz holds 1.51 electrons, and the two across it 1.94 each on average. These counts move charge from anions to cations, so they compare only between sites with like neighbours, and to about 0.03 electron. In our tests such counts followed large changes of a gradient, but not always those of about 10%.", "Where the asymmetry is near 1, Vzz's sign and axis say little."]}, "run_times": {"this_property": ["r²SCAN+rVV10 single point with electric field gradients (39 atoms, 96 k-points): 13 s on 16 vCPUs (AMD EPYC).", "r²SCAN+rVV10 single point (39 atoms, 96 k-points): 20 s on 16 vCPUs (AMD EPYC).", "Together these used 8.8 vCPU-minutes."]}}